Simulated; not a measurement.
{"material": "amorphous Hf₂Si₂O₅N₂", "defect": "C in place of N", "method": "These results are calculated by density functional theory, in the hybrid HSE06 unless a key names another functional. The film is modelled by 6 periodic cells, with no surface, which were chosen from 12 for a low energy, a wide gap and few dangling bonds. First the learned potential PET-MAD-S 1.6 quenched them from the melt at about 70 K/ps, with springs to keep hot anions from pairing. r²SCAN then aged each by keeping whichever of over 100 local disturbances lowered it, and r²SCAN+rVV10 relaxed it to zero stress. Plain r²SCAN then relaxed its atoms once more. Each site is a random N atom of a cell. The film only relaxes about the defect, and isn't melted or annealed with it, so an impurity that was there during growth may be bonded otherwise. Our plane-wave PAW DFT code relaxed each charge at fixed volume and spin, first in r²SCAN (500 eV) from distorted starts and from the neighbouring charges' structures, and then in HSE06 (450 eV) from the best of those, at Γ. Spin–orbit coupling and zero-point motion are left out. Charged cells have Kumagai and Oba's correction, and vertical levels that of Gake et al., both in our own code, with the film's dielectric constants from perturbation theory in r²SCAN, at Γ in one to three of its cells.", "known_error": "In our tests, mostly on vacancies, H and main-group guests in oxides and nitrides, a site's thermodynamic level in HSE06 moved by 0.05 eV in VASP at the same structures (root mean square), by 0.2 in a cell four times as large, and by 0.2 with 60% more starts, which moved a mean of six sites by 0.1. Most hardly moved, and a few by 1 eV or more. Those starts moved HSE06's vertical levels by 0.4 eV, and formation energies in both HSE06 and r²SCAN by 0.2, apart from two sites in Si₃N₄. Where we compared them, HSE06's gaps of such cells lay from about 1.5 eV under measured ones (SiO₂ and AlN) to about 1 over (Nb₂O₅), so whether a level near an edge is in a real film's gap isn't settled.", "check_against_measurements": "We found no measured level of an identified defect in an amorphous nitride. In HSE06, eleven vertical levels in amorphous oxides were 0.9 eV from measured absorption, photoemission and detrapping energies (root mean square), which misses our bar of 0.6, though an absorption also has the attraction that these leave out. The error in a change was 1.2 eV, against 2.1 for predicting none. HSE06's thermodynamic levels in two silicate glasses failed against redox potentials in melts: under 80% of pairs were in order, and changes were worse than predicting none. A melt compensates each charge and these cells don't, and the errors follow the defect's charge, by about 1 eV for each unit.", "definitions": "A level is the Fermi level at which two relaxed charges are equal in energy, whatever barrier lies between them. A vertical level keeps the atoms of its first charge, and has no attraction between electron and hole. Each method's edges are its own highest filled and lowest empty levels of the same cell with nothing added. They can be tail states, and they and the film's own traps can lie on the miscoordinated atoms that a fast quench leaves. U is the level at which a charge gains an electron less that at which it loses one. It is given only at sites where every carrier is on or beside the defect, so its mean needn't be the difference of the mean levels. A carrier counts as spread if under about half of it lies in a sphere of 15 atoms' volume. So small a cell can't hold a shallow, hydrogen-like state. A state with no unpaired electron is spin-restricted. Each method has its own state of each charge, which is the lowest that it found, except that one with a spread carrier has to be 0.7 eV lower to count, and one with a carrier trapped elsewhere 0.5 eV. Charges that weren't tried can be lower, as the film itself can trap further carriers. A bond is any contact within 0.45 Å of the covalent radii's sum that no third atom bridges at over 80°. Formation energies have the Fermi level at the method's own valence edge, and exchange atoms with graphite and N₂ molecules. They leave out what the glass itself gained, where undoing the defect shows a gain. An atom's spin or share is that in its Voronoi cell.", "charges_tried": ["+2", "+1", "0", "−1"], "site": "6 of 6", "place_angstrom": [3.22, 1.87, 6.71], "bonds_of_the_N_that_was_there_in_r2scan": "Si at 1.69, Si at 1.69, Hf at 2.15 Å", "the_host_cells_atoms_by_number_of_bonds_in_r2scan": {"Hf": {"5": 5, "6": 11, "7": 4}, "N": {"3": 12, "4": 8}, "O": {"2": 18, "3": 31, "4": 1}, "Si": {"4": 18, "5": 2}}, "structure_before_relaxing_made_from_the_r2scan_host": {"lattice_angstrom": [[11.024, -0.077, -0.093], [-0.079, 11.324, 0.432], [-0.09, 0.417, 10.899]], "positions_angstrom": {"Hf1": [6.09, 1.53, 8.98], "Hf2": [8.43, 10.49, 3.09], "Hf3": [1.58, 3.59, 2.9], "Hf4": [5.06, 10.51, 1.46], "Hf5": [4.3, 9.34, 9.01], "Hf6": [10.62, 0.95, 1.78], "Hf7": [9.83, 2.17, 5.11], "Hf8": [8.04, 10.81, 10.85], "Hf9": [10.64, 4.67, 10.72], "Hf10": [9.04, 4.27, 2.69], "Hf11": [8.97, 3.08, 8.25], "Hf12": [4.2, 6.08, 1.06], "Hf13": [1.22, 7.35, 8.74], "Hf14": [5.39, 2.86, 1.69], "Hf15": [4.66, 0.62, 5.71], "Hf16": [7.58, 7.58, 1.77], "Hf17": [5.88, 6.02, 4.32], "Hf18": [6.83, 9.03, 6.54], "Hf19": [0.62, 0.16, 7.28], "Hf20": [3.32, 4.26, 9.53], "N21": [4.47, 4.18, 0.36], "N22": [9.35, 8.42, 0.52], "N23": [6.38, 4.64, 5.89], "N24": [2.34, 3.89, 4.8], "N25": [6.11, 8.58, 8.34], "N26": [2.77, 8.55, 7.94], "N27": [10.35, 4.59, 8.78], "N28": [10.28, 10.21, 2.36], "N29": [0.1, 7.03, 10.56], "N30": [4.55, 11.36, 8.29], "N31": [3.53, 11.46, 4.35], "N32": [8.59, 0.63, 0.89], "N33": [2.95, 11.33, 1.57], "N34": [6.99, 7.4, 5.27], "N35": [7.08, 9.57, 1.71], "N36": [0.62, 6.29, 7.1], "N37": [1.99, 0.59, 9.16], "N38": [8.11, 6.02, 3.23], "N39": [8.09, 1.12, 8.86], "O40": [8.86, 3.36, 10.31], "O41": [8.59, 8.53, 3.56], "O42": [5.82, 3.94, 3.45], "O43": [9.76, 11.42, 6.86], "O44": [5.31, 10.02, 5.45], "O45": [4.89, 7.45, 10.23], "O46": [0.99, 9.53, 0.45], "O47": [0.25, 1.16, 10.98], "O48": [2.34, 5.95, 9.48], "O49": [0.98, 5.07, 1.56], "O50": [7.14, -0.26, 6.49], "O51": [7.63, 3.17, 1.69], "O52": [4.08, 6.22, 5.09], "O53": [8.42, 1.95, 6.56], "O54": [4.57, 9.25, 2.95], "O55": [1.57, 3.82, 7.44], "O56": [10.68, 3.61, 3.78], "O57": [8.69, 10.21, 8.87], "O58": [9.91, 6.76, 5.06], "O59": [10.83, 1.75, 8.39], "O60": [9.41, 0.84, 3.57], "O61": [9.27, 7.57, 8.9], "O62": [6.63, 5.94, 8.47], "O63": [1.45, 6.4, 4.51], "O64": [0.75, 8.58, 5.9], "O65": [3.11, 8.83, 5.13], "O66": [4.48, 4.62, 7.97], "O67": [5.93, 1.95, 5.16], "O68": [1.47, 3.31, 10.19], "O69": [11.08, 9.4, 8.26], "O70": [7.42, 7.37, 10.6], "O71": [0.76, 1.85, 5.85], "O72": [6.83, 3.38, 8.17], "O73": [10.47, 2.99, 1.45], "O74": [3.44, 2.48, 2.37], "O75": [6.36, 2.54, 10.73], "O76": [8.83, 8.86, 6.69], "O77": [1.34, 1.47, 2.88], "O78": [6.04, 11.15, 10.55], "O79": [9.16, 5.91, 11.56], "O80": [8.17, 3.26, 4.29], "O81": [3.55, 10.05, 10.79], "O82": [10.08, 3.82, 6.45], "O83": [5.72, 6.71, 2.21], "O84": [4.07, 2.23, 9.29], "O85": [0.35, 7.68, 2.18], "O86": [5.6, 0.86, 1.91], "O87": [3.16, 5.25, 2.84], "O88": [2.58, 7.16, 0.89], "O89": [2.0, 10.73, 6.64], "Si90": [8.4, 0.37, 7.3], "Si91": [9.38, 7.33, 10.55], "Si92": [3.4, 1.16, 8.24], "Si93": [4.08, 9.84, 4.34], "Si94": [0.16, 4.71, 7.44], "Si95": [0.42, 7.02, 5.6], "Si96": [2.19, 9.13, 6.43], "Si97": [6.04, 4.7, 7.55], "Si98": [2.03, 2.91, 6.14], "Si99": [2.28, 10.51, 0.27], "Si100": [2.82, 5.51, 4.44], "Si101": [0.88, 1.87, 9.71], "Si102": [1.08, 6.67, 1.13], "Si103": [9.5, 8.98, 8.13], "Si104": [6.31, 7.25, 9.37], "Si105": [10.78, 8.97, 1.37], "Si106": [2.92, 0.9, 2.57], "Si107": [7.98, 2.14, 0.44], "Si108": [8.48, 7.16, 4.46], "Si109": [6.6, 3.36, 4.82], "C110": [3.22, 1.87, 6.71]}}, "gap_in_hse06_ev": 4.27, "gap_in_r2scan_ev": 3.34, "levels": [{"charges": "+2/+1", "above_valence_edge_in_hse06_ev": 1.06, "below_conduction_edge_in_hse06_ev": 3.22, "above_valence_edge_in_r2scan_ev": 0.47}, {"charges": "+1/0", "above_valence_edge_in_hse06_ev": 0.87, "below_conduction_edge_in_hse06_ev": 3.41, "above_valence_edge_in_r2scan_ev": 0.12}, {"charges": "0/−1", "above_valence_edge_in_hse06_ev": 2.06, "below_conduction_edge_in_hse06_ev": 2.21, "above_valence_edge_in_r2scan_ev": 1.54}, {"charges": "+2/0", "above_valence_edge_in_hse06_ev": 0.96, "below_conduction_edge_in_hse06_ev": 3.31, "above_valence_edge_in_r2scan_ev": 0.3}], "vertical_levels": [{"from_charge": "+2", "to_charge": "+1", "above_valence_edge_in_hse06_ev": 3.19, "below_conduction_edge_in_hse06_ev": 1.09}, {"from_charge": "+1", "to_charge": "0", "above_valence_edge_in_hse06_ev": 4.27, "below_conduction_edge_in_hse06_ev": 0.0}, {"from_charge": "0", "to_charge": "+1", "above_valence_edge_in_hse06_ev": -0.23, "below_conduction_edge_in_hse06_ev": 4.5, "notes_on_hse06": ["Here it lies within the valence band."]}, {"from_charge": "0", "to_charge": "−1", "above_valence_edge_in_hse06_ev": 3.34, "below_conduction_edge_in_hse06_ev": 0.94}, {"from_charge": "−1", "to_charge": "0", "above_valence_edge_in_hse06_ev": 0.45, "below_conduction_edge_in_hse06_ev": 3.82}], "u_by_charge_in_hse06_ev": {"+1": -0.19, "0": 1.19}, "states_in_hse06": [{"charge": "+2", "unpaired_electrons": 1, "carriers": "on or beside the defect", "lowest_of_the_charges_tried_at_fermi_levels": "below 0.96 eV", "formation_energy_in_r2scan_ev": 3.33, "correction_included_in_hse06_ev": 0.57, "bonds_of_the_added_C": "N at 1.47, Si at 1.78, Si at 1.82 Å", "new_bonds_between_anions": ["N30–C110 at 1.47 Å"], "atoms_with_most_spin": [{"atom": "C110", "spin": 0.66}, {"atom": "N30", "spin": 0.15, "from_the_added_atom_angstrom": 1.5, "bonds": "C at 1.47, Si at 1.75, Hf at 2.09, Hf at 2.40 Å"}], "other_minima": [{"uncorrected_energy_over_this_in_hse06_ev": 0.57, "unpaired_electrons": 1, "carriers": "some trapped elsewhere in the film"}, {"uncorrected_energy_over_this_in_hse06_ev": 0.99, "unpaired_electrons": 3, "carriers": "some trapped elsewhere in the film"}], "unpaired_electrons_tried_in_either_method": [1, 3], "starts": {"HSE06": 3, "r²SCAN": 14}, "largest_force_ev_per_angstrom": 0.023, "relaxed_positions_of_atoms_that_moved_over_0.15_angstrom": {"Hf1": [6.02, 2.11, 8.96], "Hf2": [8.34, 10.59, 2.96], "Hf4": [4.99, 10.54, 1.33], "Hf5": [3.73, 8.32, 9.45], "Hf7": [9.87, 2.29, 4.99], "Hf8": [7.76, 11.04, 10.69], "Hf10": [9.11, 4.46, 2.64], "Hf11": [9.16, 3.1, 8.23], "Hf12": [4.2, 5.94, 1.28], "Hf13": [0.83, 7.35, 8.63], "Hf15": [5.11, 0.53, 5.45], "Hf18": [6.61, 8.91, 6.69], "N21": [4.34, 4.11, 0.44], "N22": [9.38, 8.21, 0.74], "N25": [5.62, 8.54, 8.51], "N26": [2.45, 8.5, 7.96], "N27": [10.53, 4.67, 8.75], "N30": [4.44, 12.46, 7.79], "N35": [6.97, 9.67, 1.49], "N36": [0.51, 6.32, 6.93], "N39": [7.95, 1.23, 8.68], "O40": [9.07, 3.34, 10.31], "O41": [8.24, 8.67, 3.55], "O42": [5.87, 4.06, 3.35], "O43": [9.59, 11.39, 7.0], "O44": [5.5, 9.95, 5.24], "O45": [5.03, 6.96, 10.39], "O48": [2.54, 6.2, 9.3], "O49": [1.21, 5.09, 1.46], "O50": [6.94, -0.23, 6.47], "O51": [7.79, 3.21, 1.74], "O53": [8.36, 2.08, 6.38], "O57": [8.51, 9.99, 9.19], "O58": [9.87, 7.02, 4.92], "O61": [9.46, 7.51, 8.94], "O62": [6.61, 6.13, 8.24], "O64": [0.75, 8.66, 5.75], "O65": [3.24, 8.88, 5.29], "O66": [4.84, 4.15, 8.23], "O67": [6.16, 1.92, 4.7], "O72": [7.22, 3.67, 8.19], "O73": [10.76, 2.97, 1.46], "O75": [6.49, 2.84, 10.75], "O76": [8.56, 8.85, 6.89], "O78": [5.82, 11.59, 10.42], "O80": [8.27, 3.47, 4.26], "O81": [3.48, 10.0, 10.65], "O84": [3.98, 2.21, 9.7], "O85": [0.58, 7.69, 2.19], "O88": [2.74, 7.17, 0.67], "Si90": [8.2, 0.61, 7.11], "Si92": [3.3, 1.26, 8.6], "Si95": [0.38, 7.12, 5.46], "Si97": [6.2, 4.75, 7.5], "Si102": [1.23, 6.71, 1.07], "Si103": [9.35, 9.0, 8.27], "Si107": [8.12, 2.25, 0.46], "Si108": [8.36, 7.27, 4.43], "Si109": [6.69, 3.44, 4.68], "C110": [3.31, 1.87, 6.93]}}, {"charge": "+1", "unpaired_electrons": 0, "carriers": "on or beside the defect", "formation_energy_in_r2scan_ev": 3.8, "correction_included_in_hse06_ev": 0.14, "bonds_of_the_added_C": "O at 1.65, Si at 1.83, Si at 1.90, Hf at 2.38 Å", "new_bonds_between_anions": ["O89–C110 at 1.65 Å"], "other_minima": [{"uncorrected_energy_over_this_in_hse06_ev": 0.19, "unpaired_electrons": 2, "carriers": "some trapped elsewhere in the film"}], "unpaired_electrons_tried_in_either_method": [0, 2], "starts": {"HSE06": 3, "r²SCAN": 15}, "largest_force_ev_per_angstrom": 0.031, "relaxed_positions_of_atoms_that_moved_over_0.15_angstrom": {"Hf7": [9.69, 2.21, 5.06], "Hf15": [4.98, 0.44, 5.72], "Hf19": [0.5, 0.24, 7.34], "N26": [2.7, 8.73, 8.08], "O44": [5.67, 10.06, 5.14], "O55": [1.58, 3.7, 7.31], "O58": [10.02, 6.97, 5.02], "O64": [0.96, 8.68, 5.91], "O65": [3.46, 8.99, 5.45], "O67": [5.87, 2.05, 5.28], "O71": [0.55, 1.79, 5.74], "O84": [4.02, 2.26, 8.94], "O89": [2.06, 11.05, 6.64], "Si92": [3.36, 0.94, 8.23], "Si93": [4.23, 9.84, 4.3], "Si96": [2.33, 9.3, 6.54], "Si98": [1.88, 2.73, 5.99], "C110": [2.85, 1.19, 6.5]}}, {"charge": "0", "unpaired_electrons": 1, "carriers": "on or beside the defect", "lowest_of_the_charges_tried_at_fermi_levels": "above 0.96 eV and below 2.06 eV", "formation_energy_in_r2scan_ev": 3.92, "bonds_of_the_added_C": "Si at 1.78, Si at 1.80, Hf at 2.27 Å", "atoms_with_most_spin": [{"atom": "C110", "spin": 0.75}], "unpaired_electrons_tried_in_either_method": [1], "starts": {"HSE06": 2, "r²SCAN": 13}, "largest_force_ev_per_angstrom": 0.015, "relaxed_positions_of_atoms_that_moved_over_0.15_angstrom": {"Hf15": [4.88, 0.55, 5.72]}}, {"charge": "−1", "unpaired_electrons": 0, "lowest_of_the_charges_tried_at_fermi_levels": "above 2.06 eV", "formation_energy_in_r2scan_ev": 5.47, "correction_included_in_hse06_ev": 0.14, "bonds_of_the_added_C": "Si at 1.73, Si at 1.74, Hf at 2.16, Hf at 2.47 Å", "unpaired_electrons_tried_in_either_method": [0], "starts": {"HSE06": 1, "r²SCAN": 7}, "largest_force_ev_per_angstrom": 0.041, "relaxed_positions_of_atoms_that_moved_over_0.15_angstrom": {"Hf15": [4.41, 0.68, 5.77], "Hf19": [0.92, 0.47, 7.11], "N36": [0.45, 6.45, 7.12], "O43": [9.98, 11.4, 6.94], "O50": [7.36, -0.32, 6.53], "O54": [4.7, 9.32, 2.99], "O55": [1.45, 4.06, 7.3], "O57": [8.87, 10.2, 8.92], "O61": [9.13, 7.54, 8.98], "O67": [5.82, 1.96, 5.29], "O69": [11.17, 9.12, 8.33], "O71": [0.68, 2.01, 5.7], "O82": [9.94, 3.93, 6.43], "O84": [4.16, 2.17, 9.45], "O89": [2.18, 10.68, 6.61], "Si90": [8.61, 0.3, 7.35], "Si94": [0.02, 4.85, 7.4], "Si98": [1.95, 3.06, 6.12], "C110": [2.95, 1.85, 6.86]}}]}